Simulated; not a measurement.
{"material": "amorphous Ta₅₉Nb₂₂Zr₁₀Ga₉ oxide", "family": "optical oxide films and glasses", "design": {"base": "Ta", "second": "Nb", "second_percent": 22, "third": "Zr", "third_percent": 10, "fourth": "Ga", "fourth_percent": 9}, "nominal_atomic_percent": {"Ga": 2.68, "Nb": 6.55, "O": 70.24, "Ta": 17.56, "Zr": 2.98}, "method": "One cell of this glass, which learned potentials quenched from the melt and DFT then relaxed. One cell's values scatter about the glass's. Springs kept the hot anions from pairing. So fast a quench leaves more disorder than a real glass has, and the composition may really crystallise or unmix. VASP then calculated the cells in r²SCAN+rVV10 at one k-point, without spin. A cell counts as relaxed if no force is over 0.15 eV/Å. A learned potential proposes how the ions follow a strain or a field, and directions in which it slides are pinned. That can leave one cell's modulus a fifth too high. The moduli are Voigt's averages, an upper bound. Neighbours are counted within 1.32 times the cation's usual distance to its three nearest anions, and their means are over the cations. The mean bond length averages each kind of bond's median. The formation energy is from the elements' crystals and molecules, whose runs had their own cutoff and k-meshes, with no correction. The electrons' responses are plain r²SCAN's. The spectrum is of independent electrons on a finer mesh, with the empty bands raised by HSE06's shift. Tauc's line is fitted where α is 30,000 to 200,000 per cm, and no gap is given where it ends well below the cells' lowest transitions. The index is at 633 nm, from ε∞ in a finite field, with that spectrum's dispersion.", "check_against_measurements": {"summary": "Against measurements on dense films and bulk glasses of oxides and oxynitrides, this method's mean error, and its root-mean-square error in a change, were: density 1% low and 5% (45 cases); Young's modulus 18% low and 21% (29 cases); index 1% high and 3% (34 cases); dielectric constant κ 3% low and 37% (76 cases); Tauc gap 13% low and 23% (31 cases, and 1 with no value). Over amorphous materials of all sorts, they were 1% high and 2% for 50 bond lengths, and 1% high and 13% for 53 coordination numbers. No formation energy or thermal conductivity was compared.", "properties": {"density": {"bar": "met", "least_change_taken_as_resolved": "12%"}, "Young's modulus": {"bar": "missed, with an error in a change of 21% (23% among films), against a bar of 11% and 64% for predicting no change", "least_change_taken_as_resolved": "26%"}, "refractive index": {"bar": "missed, with an error in a change of 4.1% among films, against a bar of 3.5% and 19% for predicting no change", "least_change_taken_as_resolved": "7%"}, "dielectric constant κ": {"bar": "missed, with an error in a change of 37% (45% among films), against a bar of 15% and 90% for predicting no change", "least_change_taken_as_resolved": "57%"}, "Tauc gap": {"bar": "missed, with an error in a change of 23%, against a bar of 9% and 39% for predicting no change", "least_change_taken_as_resolved": "26%"}, "mean bond length": {"bar": "missed, with an error in a change of 2.7% among films, against a bar of 2% and 22% for predicting no change", "least_change_taken_as_resolved": "4%"}, "mean coordination number": {"bar": "missed, with an error in a change of 13% (15% among films), against a bar of 10% and 69% for predicting no change", "least_change_taken_as_resolved": "17%"}}}, "atoms_in_the_cell": {"Ga": 2, "Nb": 7, "O": 69, "Ta": 17, "Zr": 3}, "density_g_per_cm3": 6.305, "youngs_modulus_gpa": 80.103, "mean_coordination": 5.483, "mean_bond_length_angstrom": 1.965, "formation_energy_ev_per_atom": -2.973, "static_dielectric_constant": 20.827, "refractive_index": 2.092, "tauc_gap_ev": 4.658, "bulk_modulus_gpa": 55.701, "shear_modulus_gpa": 31.779, "electronic_dielectric_constant": 4.194, "hse06_gap_between_levels_at_gamma_ev": 4.75, "failures": [], "structure_from_the_learned_potential": {"cubic_cell_side_angstrom": 11.206, "positions_angstrom": {"Ga": [[5.488, 1.076, 0.641], [8.908, 7.153, 6.913]], "Nb": [[8.242, 1.733, 1.528], [7.424, 4.717, 0.838], [8.885, 6.267, 3.683], [0.399, 3.804, 8.531], [7.003, 6.017, 8.857], [1.319, 11.135, 5.303], [1.797, 1.144, 10.505]], "O": [[3.649, 5.71, 9.816], [7.889, 7.597, 8.601], [5.46, 5.634, 7.823], [3.93, 8.563, 10.554], [7.185, 10.987, 6.01], [2.534, 0.991, 6.525], [5.53, 11.087, 10.48], [5.521, 9.165, 7.891], [3.462, 1.862, 9.965], [10.226, 10.741, 7.114], [5.947, 7.152, 10.105], [2.927, 2.592, 4.078], [0.296, 9.82, 4.331], [2.43, 0.113, 3.891], [7.873, 5.163, 10.289], [4.527, 4.57, 3.898], [10.491, 7.924, 7.417], [1.822, 5.653, 3.403], [4.604, 10.592, 2.806], [10.113, 3.646, 7.422], [10.967, 4.187, 10.164], [6.694, 2.283, 11.035], [0.332, 5.729, 1.167], [1.56, 5.17, 8.144], [8.352, 1.476, 7.608], [4.121, 1.822, 1.584], [11.073, 1.163, 5.173], [5.143, 7.879, 1.571], [2.721, 8.194, 3.145], [9.024, 0.793, 0.026], [9.078, 10.648, 4.377], [0.607, 2.934, 2.709], [1.52, 9.734, 6.745], [0.83, 10.833, 9.777], [6.854, 0.584, 1.878], [10.905, 7.595, 2.995], [0.838, 2.257, 0.321], [7.639, 8.279, 6.184], [9.87, 4.518, 3.343], [9.015, 3.463, 0.752], [5.572, 5.198, 0.765], [2.913, 6.369, 1.127], [9.878, 9.935, 1.508], [1.58, 8.56, 8.951], [7.246, 5.484, 4.053], [3.275, 10.634, 8.79], [5.526, 1.932, 4.125], [5.332, 1.213, 7.949], [4.164, 9.892, 5.932], [7.765, 10.592, 9.371], [7.14, 3.365, 8.591], [3.099, 5.374, 5.974], [1.317, 2.144, 8.694], [5.659, 8.457, 4.463], [6.699, 3.633, 5.875], [8.948, 2.393, 5.349], [7.561, 9.029, 0.184], [2.589, 10.989, 0.406], [1.323, 8.459, 0.698], [8.237, 5.423, 7.373], [9.488, 1.731, 2.849], [9.599, 6.398, 5.335], [3.438, 7.421, 7.548], [0.793, 3.799, 5.238], [3.684, 3.489, 7.691], [10.106, 9.172, 9.777], [8.492, 8.143, 3.454], [8.314, 6.029, 1.641], [7.062, 3.356, 2.372]], "Ta": [[3.321, 9.294, 7.477], [2.53, 4.41, 4.54], [6.166, 3.81, 4.081], [3.537, 5.518, 7.894], [6.216, 9.396, 6.076], [4.427, 6.584, 0.115], [4.482, 8.757, 3.034], [3.991, 1.225, 3.323], [2.225, 9.403, 10.599], [8.976, 10.092, 10.938], [9.962, 9.33, 3.273], [1.338, 7.029, 2.11], [3.528, 1.686, 8.012], [10.678, 2.965, 4.143], [8.185, 3.442, 7.07], [11.182, 9.395, 8.196], [9.047, 0.51, 5.952]], "Zr": [[10.971, 3.877, 1.051], [6.149, 9.252, 9.895], [6.897, 1.322, 9.194]]}}, "structure_relaxed_by_dft": {"cubic_cell_side_angstrom": 11.136, "positions_angstrom": {"Ga": [[5.463, 1.144, 0.745], [8.877, 7.093, 6.823]], "Nb": [[8.311, 1.708, 1.491], [7.308, 4.564, 0.761], [8.734, 6.26, 3.601], [0.399, 3.776, 8.492], [6.962, 5.963, 8.778], [1.307, 11.063, 5.278], [1.762, 1.164, 10.508]], "O": [[3.627, 5.646, 9.707], [7.913, 7.498, 8.524], [5.43, 5.629, 7.713], [3.925, 8.521, 10.485], [7.118, 10.965, 5.965], [2.511, 0.943, 6.543], [5.599, 11.097, 10.504], [5.456, 9.074, 7.847], [3.452, 1.852, 9.983], [10.17, 10.653, 7.036], [5.909, 7.084, 10.026], [2.896, 2.433, 4.252], [0.203, 9.826, 4.3], [2.457, 11.108, 3.878], [7.852, 5.122, 10.209], [4.436, 4.415, 3.705], [10.486, 7.821, 7.336], [1.791, 5.742, 3.459], [4.661, 10.529, 2.701], [9.991, 3.597, 7.47], [11.017, 4.154, 10.168], [6.648, 2.415, 11.087], [0.284, 5.73, 1.202], [1.539, 5.14, 8.03], [8.299, 1.456, 7.578], [4.066, 1.875, 1.664], [10.998, 1.208, 5.164], [5.143, 7.762, 1.548], [2.721, 8.207, 3.088], [8.78, 0.847, 10.906], [8.953, 10.7, 4.276], [0.857, 3.233, 2.865], [1.515, 9.656, 6.674], [0.823, 10.77, 9.744], [6.912, 0.602, 1.894], [10.786, 7.666, 2.907], [0.772, 2.16, 0.496], [7.642, 8.286, 6.141], [9.774, 4.498, 3.321], [8.979, 3.406, 0.675], [5.463, 5.048, 0.735], [2.848, 6.356, 1.084], [9.718, 10.072, 1.444], [1.63, 8.516, 8.865], [7.136, 5.449, 4.08], [3.276, 10.581, 8.763], [5.543, 1.833, 4.132], [5.368, 1.167, 7.989], [4.137, 9.842, 5.875], [7.667, 10.422, 9.202], [7.055, 3.358, 8.574], [3.145, 5.164, 5.862], [1.311, 2.116, 8.704], [5.631, 8.365, 4.445], [6.543, 3.558, 5.864], [8.869, 2.428, 5.286], [7.495, 8.939, 0.152], [2.603, 10.936, 0.438], [1.264, 8.451, 0.682], [8.142, 5.371, 7.22], [9.73, 1.82, 2.682], [9.547, 6.395, 5.216], [3.382, 7.334, 7.389], [0.749, 3.823, 5.367], [3.69, 3.421, 7.73], [10.059, 9.078, 9.689], [8.36, 8.15, 3.369], [8.173, 5.884, 1.635], [7.122, 3.272, 2.42]], "Ta": [[3.326, 9.204, 7.438], [2.435, 4.29, 4.424], [6.1, 3.743, 4.037], [3.51, 5.424, 7.774], [6.18, 9.353, 6.033], [4.383, 6.486, 0.091], [4.498, 8.696, 2.989], [3.98, 1.157, 3.366], [2.209, 9.373, 10.544], [8.873, 10.024, 10.763], [9.82, 9.357, 3.185], [1.313, 7.032, 2.124], [3.552, 1.601, 8.033], [10.649, 3.01, 4.171], [8.069, 3.418, 7.017], [0.005, 9.309, 8.105], [8.979, 0.542, 5.911]], "Zr": [[10.907, 3.867, 1.135], [6.037, 9.189, 9.868], [6.943, 1.324, 9.251]]}}, "run_times": ["melt and quench on the learned potential PET-MAD-S 1.6 (with VASP's single points, to correct its pressure), 6 runs (97 to 104 atoms): 8,147 to 10,231 s each on 4 vCPUs (AMD EPYC).", "r²SCAN+rVV10 relaxation in VASP, 6 runs (97 to 104 atoms): 655 to 2,256 s each on 16 vCPUs (AMD EPYC, Intel Xeon).", "r²SCAN response to a field in VASP, 4 runs (97 to 104 atoms): 1,702 to 5,662 s each on 16 vCPUs (AMD EPYC, Intel Xeon).", "r²SCAN+rVV10 force constants in VASP, 4 runs (97 to 104 atoms): 807 to 1,338 s each on 16 vCPUs (AMD EPYC, Intel Xeon).", "r²SCAN+rVV10 elastic constants in VASP, 6 runs (97 to 104 atoms): 1,536 to 2,713 s each on 16 vCPUs (AMD EPYC, Intel Xeon).", "HSE06 levels in VASP, 4 runs (97 to 104 atoms): 220 to 402 s each on 16 vCPUs (AMD EPYC).", "r²SCAN optical spectrum in VASP, 4 runs (97 to 104 atoms): 590 to 712 s each on 16 vCPUs (AMD EPYC, Intel Xeon).", "r²SCAN response to a field in VASP (again, by damped steps, as the Born charges had missed their sum rule), 2 runs (98 to 104 atoms): 3,016 to 5,823 s each on 16 vCPUs (AMD EPYC, Intel Xeon)."]}